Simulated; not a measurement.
{"formula": "La3BiO6", "space_group": "R-3", "property": "refractive index and optical absorption", "method": {"name": "r²SCAN with spin–orbit coupling, by independent particles, with the shift that would give HSE06's gap without the coupling, and without excitons, local fields or phonons", "program": "dft", "known_error": "In our tests it missed 15 measured gaps of compounds of Tl, Pb or Bi by 0.4 eV on average, mostly too low, and eight refractive indices were 4% too high."}, "notes": ["Each transition is smeared by 0.1 eV, which limits how well an onset is placed.", "r²SCAN misplaces the f levels of La, so the transitions from or to them are unreliable.", "The remaining notes are on the crystal's structure and ground state.", "With spin–orbit coupling a gap in r²SCAN is usually too narrow, so it needn't be nearer the real one than the gap without."], "structure": {"cell": {"a": 10.253, "c": 11.95}, "sites": [["La", "18f", 0.0389, 0.2656, 0.2087], ["Bi", "3a", 0, 0, 0], ["Bi", "3b", 0, 0, 0.5], ["O", "18f", 0.028, 0.1879, 0.8713], ["O", "18f", 0.0287, 0.2192, 0.4045]], "relaxed_in": "r²SCAN", "starting_structure": "a calculated one from the Alexandria database"}, "values": {"refractive_index_at_long_wavelengths": 2.11, "electronic_permittivity": 4.46, "refractive_index_at_589_nm": 2.19, "refractive_index_at_589_nm_by_polarisation": {"across c": 2.2, "along c": 2.16}, "birefringence_at_long_wavelengths": 0.027, "birefringence_at_589_nm": 0.035, "abbe_number": 20, "onset_of_direct_absorption_at_1_per_μm_eV": 3.62, "onset_above_band_gap_eV": 0.06, "onset_of_direct_absorption_at_10_per_μm_eV": 3.95, "direct_absorption_at_589_nm_per_μm": 0, "efficiency_of_an_ideal_solar_cell_0.5_μm_thick_by_direct_absorption_percent": 0.8}, "ground_state": {"method": "r²SCAN", "program": "dft", "energy_above_hull_meV_per_atom": 56, "magnetic_order": "none"}, "notes_on_the_results": {"notes": ["Every transition is moved up by 0.75 eV, which without the coupling would make the least direct gap 3.97 eV, as in HSE06. The coupling narrows r²SCAN's least direct gap by 0.35 eV, to 2.86 eV, which the shift makes 3.62 eV. It narrows r²SCAN's band gap by 0.32 eV, and the same change turns the 3.87 eV in HSE06 into 3.55 eV.", "The polarisations' onsets lie close together: their spread, from where one reaches 1 per μm to where all do, is 0.02 eV.", "Up to 11 eV, the mean ε₂, smoothed, has peaks of 2.7 at 4.1 eV and 6.9 at 6.8 eV.", "Without the coupling, by the same functional and shift, absorption would reach 1 per μm at 4.07 eV, which is 0.20 eV above its band gap of 3.87 eV; the spread between polarisations would be 0.29 eV; the index at 589 nm would be 2.15; the Abbe number would be 25.0; a film's efficiency would be 0.0%.", "The remaining notes are on the crystal's structure and ground state.", "Without spin–orbit coupling, a wide gap in r²SCAN of an oxide of Bi is typically within about 10% of the measured edge of absorption."]}, "run_times": {"this_property": ["r²SCAN single point (20 atoms, 32 k-points): 10 s on 4 vCPUs (AMD EPYC 9R45).", "HSE06 single point with band energies (20 atoms, 3×3×3 k-mesh, bands at 2 k-points): 28 s on 16 vCPUs (AMD EPYC).", "r²SCAN+SOC single point with band energies (20 atoms, 32 k-points, with a search for the band edges over many further k-points): 21 s on 16 vCPUs (AMD EPYC).", "r²SCAN+SOC single point with independent-particle optics (20 atoms, 54 k-points, 1,458-point k-mesh for the optics, 288 empty bands): 79 min on 32 vCPUs (AMD EPYC).", "r²SCAN single point with independent-particle optics (20 atoms, 54 k-points, 1,458-point k-mesh for the optics, 144 empty bands): 3.6 min on 16 vCPUs (AMD EPYC).", "r²SCAN single point with independent-particle optics (20 atoms, 54 k-points, 144 empty bands): 16 min on 4 vCPUs (AMD EPYC).", "Together these used 44 vCPU-hours."]}}